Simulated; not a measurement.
{"formula": "YFe2Ga2B", "space_group": "P4/mmm", "property": "electric field gradients and quadrupole couplings", "method": {"name": "r²SCAN", "program": "dft", "known_error": "In our tests on 74 crystals, none a known magnet or with a U, 83 quadrupole couplings lay typically 10% from the measured ones, but small ones can be far off, and in four salts with nearly degenerate d orbitals Fe's Mössbauer splittings were mostly 1.6 to 3 times too large."}, "notes": ["The gradients are for atoms at rest. Vzz is the tensor's principal value of largest size. A coupling is the size of eQVzz/h, for the isotope's tabulated quadrupole moment Q (Stone, IAEA, INDC(NDS)-0833, 2021).", "The gradients are those of the magnetic state, whose order, uneven filling of the orbitals or slight distortion can give a site a gradient or an asymmetry that the structure's symmetry forbids. Where it makes a site's atoms differ, the largest is given. An NQR line leaves out the hyperfine field of that order, which would split it.", "The remaining notes are on the crystal's structure and ground state.", "r²SCAN puts the magnetic metals Cr, Fe and Co too low in energy beside many of their compounds, so one that has been made can seem unstable, most of all where that element is among its competing phases.", "r²SCAN can give a metal moments that are too large, or that the real one lacks, and can choose the wrong order."], "caution": "Some of these results are doubtful; see the notes after them.", "values": {"sites": {"Y": {"Vzz_1e21_V_per_m2": -4.83, "asymmetry": 0.39}, "Fe": {"Vzz_1e21_V_per_m2": -6.01, "asymmetry": 0.29}, "Ga": {"Vzz_1e21_V_per_m2": 0.28, "asymmetry": 0.54, "Vzz_axis": "at right angles to c", "isotope": "69Ga", "quadrupole_coupling_size_MHz": 1.17, "highest_NQR_line_MHz": 0.614}, "B": {"Vzz_1e21_V_per_m2": 1.3, "asymmetry": 0.0, "isotope": "11B", "quadrupole_coupling_size_MHz": 1.28, "highest_NQR_line_MHz": 0.64}}}, "structure": {"cell": {"a": 4.005, "c": 5.45}, "sites": [["Y", "1a", 0, 0, 0], ["Fe", "2e", 0, 0.5, 0.5], ["Ga", "2h", 0.5, 0.5, 0.2292], ["B", "1b", 0, 0, 0.5]], "relaxed_in": "r²SCAN", "starting_structure": "a calculated one from the Alexandria database"}, "ground_state": {"method": "r²SCAN", "program": "dft", "energy_above_hull_meV_per_atom": 123, "magnetic_order": "antiferromagnetic"}, "notes_on_the_results": {"notes": ["By Löwdin's projections, Ga's p orbital along the axis of Vzz holds 0.84 electrons, and the two across it 0.82 each on average. These counts move charge from anions to cations, so they compare only between sites with like neighbours, and to about 0.03 electron. In our tests an imbalance of under 0.2 electron followed the gradient poorly.", "At Y, Fe and B, a coarser mesh of k-points may change the gradient by up to a quarter, or by 0.04 × 10²¹ V/m² where it is small.", "The remaining notes are on the crystal's structure and ground state.", "In its magnetic order, a distortion strains the crystal by up to 1.2%, which is averaged out in the structure that is given."]}, "run_times": {"this_property": ["r²SCAN single point with electric field gradients, 2 runs (12 atoms, spin-polarised): 33 s (504 k-points) and 52 s (1,024 k-points) on 16 vCPUs (AMD EPYC).", "r²SCAN single point (12 atoms, 504 k-points, spin-polarised): 33 s on 16 vCPUs (AMD EPYC).", "Together these used 31 vCPU-minutes."]}}